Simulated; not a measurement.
{"formula": "K2CdAu4S4", "space_group": "Ibam", "property": "Raman spectrum", "method": {"name": "harmonic modes at Γ, from force constants, Born charges and Raman tensors by perturbation theory in r²SCAN, with Placzek's formula for a powder's areas at 532 nm and 300 K, off resonance", "program": "The DFT code, with our own scripts for the modes, their symmetries and their areas", "known_error": "In our tests on 40 insulators, half of 110 measured Raman lines were met within 1.4%, and nine in ten within 7%; the line of largest area was the one that is measured strongest in 8 of 10 crystals (whose spectra we took from memory), and no efficiency was set against a measured one."}, "notes": ["Strongest means of largest area. Widths aren't calculated, and a narrow line may stand taller.", "Only a few kinds of bond are examined in naming a mode's motion, so it may also stretch others.", "The values leave out spin–orbit coupling.", "The remaining notes are on the crystal's structure and ground state.", "The gap in r²SCAN is typically 20 to 30% too narrow, by our tests.", "With spin–orbit coupling a gap in r²SCAN is usually too narrow, so it needn't be nearer the real one than the gap without."], "caution": "Some of these results are doubtful; see the notes after them.", "values": {"lines_allowed_by_symmetry": 27, "strongest_line_cm-1": 53, "strongest_line_percent_of_area": 36, "strongest_line_efficiency_1e-9_per_cm_per_sr": 350, "total_efficiency_1e-9_per_cm_per_sr": 990, "lines": [{"frequency_cm-1": 26, "symmetry": "B2g", "area_percent_of_strongest": null, "kinetic_energy_and_motion": "Cd 37%, Au 34%, S 17%"}, {"frequency_cm-1": 32, "symmetry": "B3g", "area_percent_of_strongest": null, "kinetic_energy_and_motion": "Au 62%, Cd 22%, S 15%"}, {"frequency_cm-1": 43, "symmetry": "B1g", "area_percent_of_strongest": null, "kinetic_energy_and_motion": "Au 70%, Cd 16%"}, {"frequency_cm-1": 50, "symmetry": "B2g", "area_percent_of_strongest": 15, "kinetic_energy_and_motion": "Au 73%, S 21%"}, {"frequency_cm-1": 53, "symmetry": "B3g", "area_percent_of_strongest": "<1", "kinetic_energy_and_motion": "Au 88%"}, {"frequency_cm-1": 53, "symmetry": "Ag", "area_percent_of_strongest": 100, "kinetic_energy_and_motion": "Au 91%"}, {"frequency_cm-1": 64, "symmetry": "B2g", "area_percent_of_strongest": 2, "kinetic_energy_and_motion": "Au 64%, Cd 31%"}, {"frequency_cm-1": 72, "symmetry": "B1g", "area_percent_of_strongest": 2, "kinetic_energy_and_motion": "Cd 51%, Au 28%"}, {"frequency_cm-1": 77, "symmetry": "B3g", "area_percent_of_strongest": 2, "kinetic_energy_and_motion": "K 45%, Cd 27%, Au 18%"}, {"frequency_cm-1": 82, "symmetry": "Ag", "area_percent_of_strongest": 7, "kinetic_energy_and_motion": "K 91%"}, {"frequency_cm-1": 102, "symmetry": "B1g", "area_percent_of_strongest": "<1", "kinetic_energy_and_motion": "K 94%"}, {"frequency_cm-1": 103, "symmetry": "B2g", "area_percent_of_strongest": "<1", "kinetic_energy_and_motion": "K 85%"}, {"frequency_cm-1": 104, "symmetry": "B3g", "area_percent_of_strongest": 1, "kinetic_energy_and_motion": "K 51%, Cd 37%"}, {"frequency_cm-1": 110, "symmetry": "Ag", "area_percent_of_strongest": 3, "kinetic_energy_and_motion": "K 97%"}, {"frequency_cm-1": 127, "symmetry": "B1g", "area_percent_of_strongest": 1, "kinetic_energy_and_motion": "K 88%"}, {"frequency_cm-1": 188, "symmetry": "B2g", "area_percent_of_strongest": "<1", "kinetic_energy_and_motion": "S 80%, Cd 17%"}, {"frequency_cm-1": 208, "symmetry": "B3g", "area_percent_of_strongest": "<1", "kinetic_energy_and_motion": "S 85%"}, {"frequency_cm-1": 220, "symmetry": "Ag", "area_percent_of_strongest": 59, "kinetic_energy_and_motion": "S 97%"}, {"frequency_cm-1": 222, "symmetry": "B1g", "area_percent_of_strongest": 4, "kinetic_energy_and_motion": "S 80%, Cd 19%"}, {"frequency_cm-1": 296, "symmetry": "B2g", "area_percent_of_strongest": 6, "kinetic_energy_and_motion": "S 86%; stretches Au–S"}, {"frequency_cm-1": 301, "symmetry": "B3g", "area_percent_of_strongest": 3, "kinetic_energy_and_motion": "S 87%; stretches Au–S"}, {"frequency_cm-1": 309, "symmetry": "B1g", "area_percent_of_strongest": 1, "kinetic_energy_and_motion": "S 99%; stretches Au–S"}, {"frequency_cm-1": 311, "symmetry": "Ag", "area_percent_of_strongest": 35, "kinetic_energy_and_motion": "S 100%; stretches Au–S"}, {"frequency_cm-1": 345, "symmetry": "B3g", "area_percent_of_strongest": 2, "kinetic_energy_and_motion": "S 91%; stretches Au–S"}, {"frequency_cm-1": 350, "symmetry": "B2g", "area_percent_of_strongest": 4, "kinetic_energy_and_motion": "S 92%; stretches Au–S"}, {"frequency_cm-1": 353, "symmetry": "Ag", "area_percent_of_strongest": 33, "kinetic_energy_and_motion": "S 100%; stretches Au–S"}, {"frequency_cm-1": 353, "symmetry": "B1g", "area_percent_of_strongest": "<1", "kinetic_energy_and_motion": "S 100%; stretches Au–S"}], "optical_modes_by_where_symmetry_allows_them": {"Raman": "6Ag + 7B1g + 7B2g + 7B3g", "infrared": "8B1u + 10B2u + 10B3u", "neither Raman nor infrared": "8Au"}, "mean_electronic_permittivity": 5.33}, "structure": {"cell": {"a": 7.027, "b": 10.628, "c": 14.737}, "sites": [["K", "8j", 0.1632, 0.152, 0], ["Cd", "4a", 0, 0, 0.25], ["Au", "8e", 0.25, 0.25, 0.25], ["Au", "8i", 0, 0.5, 0.1363], ["S", "16k", 0.2177, 0.1117, 0.3703]], "relaxed_in": "r²SCAN", "starting_structure": "a measured one from the Crystallography Open Database"}, "ground_state": {"method": "r²SCAN", "program": "dft", "energy_above_hull_meV_per_atom": 0, "magnetic_order": "none"}, "notes_on_the_results": {"notes": ["Its lines under 50 cm⁻¹ aren't counted among the strongest, in the shares or in the efficiencies. They lie close to the laser's own line, and their areas go nearly as the inverse square of an unsure frequency. As calculated, and in percent of the strongest line above 50 cm⁻¹, those areas are 2 at 26, 13 at 32 and 13 at 43 cm⁻¹.", "In the vibration at 53 cm⁻¹, with the largest move of an atom taken as 0.1 Å, the first-order changes of length include −0.03 to +0.05 Å for K–S (3.26 to 3.41 Å long, and changing most at 3.32).", "For the three strongest lines above 50 cm⁻¹, the sites with at least 15% of the kinetic energy are: Au2 (91%) in the Ag line at 53 cm⁻¹; S (97%) in the Ag line at 220 cm⁻¹; S (100%) in the Ag line at 311 cm⁻¹. An element's sites are numbered in the structure's order.", "With a least direct gap of only 2.47 eV in r²SCAN, the Raman strengths are rough, and in our test a gap of 1.2 eV gave ZnO the wrong strongest line. They grow fast as a gap narrows, so any error in the gap shows in them, and a laser of 2.33 eV that is near the real gap, or above it, gives other strengths, by resonance.", "A separate calculation of its harmonic spectrum, by frozen waves, found no imaginary mode at its own wavevectors.", "The remaining notes are on the crystal's structure and ground state.", "The ground state's band edges weren't searched for again with spin–orbit coupling, so its gap with that may be too wide."]}, "run_times": {"this_property": ["r²SCAN DFPT Γ-point phonons, permittivity and Born charges with their ground state (22 atoms, 32 k-points, further k-points of its own for the field's response): 3.5 min on 16 vCPUs (Intel Xeon).", "r²SCAN DFPT Raman tensors and χ⁽²⁾ with their ground state (22 atoms, 4×4×4 k-mesh, further k-points of its own for the field's response): 5.2 min on 16 vCPUs (Intel Xeon).", "Together these used 2.3 vCPU-hours."]}}